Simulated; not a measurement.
{"pair": "Ca–Ag", "atomic_numbers": [20, 47], "series": ["Short-range repulsion between Ca and another atom", "Short-range repulsion between Ag and another atom"], "about": "The energy of two neutral atoms as they're pushed together, over that of the separate atoms in the same method. It sets how an ion scatters and slows in plasma etching, sputtering and implantation. Each value is that of the lowest electronic state found with the nuclei at rest. A real collision can be too fast to stay in that state, and can eject electrons, and in a solid the neighbours change the last few eV.", "method": "All-electron calculations in PySCF, spin-unrestricted, with scalar relativity (spin-free X2C), Gaussian nuclei, density fitting and no spin–orbit coupling. The basis is Dyall's uncontracted all-electron triple-zeta one, to which we added even-tempered diffuse functions, and d and f functions in its gaps. It has no counterpoise correction. Of the functionals, r²SCAN is the main one, and only ωB97M-V has a term for dispersion.", "search": "At each distance r²SCAN searched the spins and the numbers of filled σ, π, δ and φ orbitals, in the like double-zeta basis, with real orbitals and the symmetry C2v. It moved one electron at a time, tried the neighbouring distances' configurations and orbitals, and tried opposite spins on the two atoms. The other methods ranked up to twelve of its configurations within 2 eV of its lowest, in that basis. Its own lowest few and each of theirs were then run in the triple-zeta basis, where each method gives its lowest. They all start from r²SCAN's orbitals, so they can miss a state that it puts higher or lacks, as where Hartree–Fock would part the two spins further, or slide into another of the same symmetry. No solution's stability was tested, so one may be a saddle point, and too high. For each free atom, up to eight within 2 eV were run in every method. A d-block atom was also run from every high-spin filling of its s and d orbitals, and of their hybrids. Under about 100 eV, Hartree–Fock then made a like search of its own for the pair, and gives the lower of its two results. MP2 and CCSD(T) weren't run on that search's states.", "correlated_methods": "CCSD(T) is unrestricted MP2 in the triple-zeta basis, plus the difference between CCSD(T) and MP2 in the double-zeta one, without its highest empty orbitals. For the pair it's the lowest over the configurations that are lowest in r²SCAN, ωB97M-V or MP2. A run with an amplitude over 0.6 has broken down, and isn't counted, for the pair or for an atom. CCSD(T) also needs the same Hartree–Fock determinant in both bases. So under 100 eV it isn't given where a jump in the difference between their MP2 correlation energies suggests otherwise, as at about 0.2% of points. MP2 and CCSD(T) correlate the outer 29 of the 67 electrons, and are given only at distances where a gap still lies between those and the rest. In MP2 tests of four heavy pairs that freeze shallow shells, that raised the repulsion by up to 4% at 20 to 110 eV, and by up to 16% at a few eV.", "formulas": "ZBL, Kr–C and Molière aren't calculations of this pair. They're the general screened Coulomb formulas that simulators of sputtering and implantation use, with the last two on Firsov's screening length, as in SDTrimSP's manual (Mutzke et al., report IPP 2019-02).", "numerical_checks": "A sample of 89 pairs was searched again, about twice as widely. Atoms with open d shells are the hardest to search, and there is one such atom in 39 of those pairs, and two in 14. Of the sample's 1845 distances, the second search was over 0.05 eV lower at 5 (at worst by 0.08 eV, for Mg–La at 2.2 Å, or 4% of its energy of 2.11 eV), and the first at 4 (at worst by 0.12 eV, for Br–Zr at 2 Å, or 7.1% of its energy of -1.67 eV). At 24 test geometries of 12 pairs, a much finer grid, exact integrals on the same density, and dropping fewer nearly dependent functions each moved r²SCAN's repulsion by at most 0.004 eV, and at most 0.7%.", "lab_check": "This sort of pair hasn't been checked against measurements, which we have only for pairs of noble gases. Pairs of noble gases missed our check against 26 curves of 14 pairs, which were fitted to the scattering of fast beams between 1954 and 1974, and mostly come from one review (Leonas, Sov. Phys. Usp. 15, 266 (1973)). At the middles of those curves, from 0.4 to 78 eV, r²SCAN's closest approach is off by a mean 5.4% (the mark was 5%, the signed mean is +3.7% and the worst 13%), CCSD(T)'s by 5.4% and the ZBL formula's by 9.7%. In its changes between pairs, of a mean 0.61 Å, r²SCAN is off by 21% (the mark was a third), with the right sign in 219 of the 222 over 0.1 Å.", "free_atoms_in_r²SCAN": {"Ca": {"spin": 0, "highest_filled_level_eV": -3.83}, "Ag": {"spin": 1, "highest_filled_level_eV": -4.94}}, "energies_eV": [{"distance_Å": 0.25, "r²SCAN": 9756.4, "LDA": 9733.8, "PBE0": 9752.2, "ωB97M-V": 9757.8, "Hartree–Fock": 9768.9, "ZBL": 9821.4, "Kr–C": 9618.1, "Molière": 9629.8}, {"distance_Å": 0.3, "r²SCAN": 6502.7, "LDA": 6482.9, "PBE0": 6500.2, "ωB97M-V": 6504.6, "Hartree–Fock": 6519.4, "MP2": 6512.9, "CCSD(T)": 6514.0, "ZBL": 6367.8, "Kr–C": 6274.8, "Molière": 6507.4}, {"distance_Å": 0.35, "r²SCAN": 4378.7, "LDA": 4363.1, "PBE0": 4376.8, "ωB97M-V": 4380.3, "Hartree–Fock": 4390.6, "MP2": 4384.4, "CCSD(T)": 4386.0, "ZBL": 4309.5, "Kr–C": 4263.2, "Molière": 4601.8}, {"distance_Å": 0.4, "r²SCAN": 3063.9, "LDA": 3051.2, "PBE0": 3062.8, "ωB97M-V": 3065.5, "Hartree–Fock": 3074.5, "MP2": 3068.2, "CCSD(T)": 3069.6, "ZBL": 3015.8, "Kr–C": 2987.6, "Molière": 3360.0}, {"distance_Å": 0.45, "r²SCAN": 2215.0, "LDA": 2203.8, "PBE0": 2214.4, "ωB97M-V": 2217.0, "Hartree–Fock": 2224.2, "MP2": 2219.0, "CCSD(T)": 2220.3, "ZBL": 2168.1, "Kr–C": 2146.4, "Molière": 2510.5}, {"distance_Å": 0.5, "r²SCAN": 1642.2, "LDA": 1632.5, "PBE0": 1641.6, "ωB97M-V": 1644.1, "Hartree–Fock": 1650.8, "MP2": 1646.4, "CCSD(T)": 1647.2, "ZBL": 1593.5, "Kr–C": 1574.1, "Molière": 1908.0}, {"distance_Å": 0.6, "r²SCAN": 955.9, "LDA": 948.6, "PBE0": 955.6, "ωB97M-V": 957.6, "Hartree–Fock": 962.6, "MP2": 958.7, "CCSD(T)": 959.5, "ZBL": 906.5, "Kr–C": 889.9, "Molière": 1142.4}, {"distance_Å": 0.7, "r²SCAN": 550.7, "LDA": 545.1, "PBE0": 550.4, "ωB97M-V": 551.9, "Hartree–Fock": 556.0, "MP2": 552.1, "CCSD(T)": 553.0, "ZBL": 543.3, "Kr–C": 529.9, "Molière": 706.9}, {"distance_Å": 0.8, "r²SCAN": 323.2, "LDA": 319.1, "PBE0": 323.2, "ωB97M-V": 324.4, "Hartree–Fock": 327.9, "MP2": 324.2, "CCSD(T)": 325.1, "ZBL": 338.5, "Kr–C": 328.1, "Molière": 447.3}, {"distance_Å": 0.9, "r²SCAN": 197.7, "LDA": 194.6, "PBE0": 198.0, "ωB97M-V": 199.0, "Hartree–Fock": 202.3, "MP2": 198.6, "CCSD(T)": 199.5, "ZBL": 217.3, "Kr–C": 209.2, "Molière": 287.7}, {"distance_Å": 1.0, "r²SCAN": 125.5, "LDA": 122.9, "PBE0": 125.9, "ωB97M-V": 126.8, "Hartree–Fock": 130.1, "MP2": 126.3, "CCSD(T)": 127.3, "ZBL": 143.0, "Kr–C": 136.4, "Molière": 187.5}, {"distance_Å": 1.1, "r²SCAN": 81.45, "LDA": 79.3, "PBE0": 82.0, "ωB97M-V": 82.81, "Hartree–Fock": 86.1, "MP2": 82.19, "CCSD(T)": 83.21, "ZBL": 96.1, "Kr–C": 90.45, "Molière": 123.4}, {"distance_Å": 1.2, "r²SCAN": 53.36, "LDA": 51.48, "PBE0": 53.99, "ωB97M-V": 54.72, "Hartree–Fock": 57.97, "MP2": 54.04, "CCSD(T)": 55.05, "ZBL": 65.78, "Kr–C": 60.79, "Molière": 81.88}, {"distance_Å": 1.3, "r²SCAN": 35.01, "LDA": 33.35, "PBE0": 35.7, "ωB97M-V": 36.36, "Hartree–Fock": 39.49, "MP2": 35.65, "CCSD(T)": 36.59, "ZBL": 45.78, "Kr–C": 41.29, "Molière": 54.72}, {"distance_Å": 1.4, "r²SCAN": 22.95, "LDA": 21.5, "PBE0": 23.68, "ωB97M-V": 24.28, "Hartree–Fock": 27.21, "MP2": 23.6, "CCSD(T)": 24.44, "ZBL": 32.36, "Kr–C": 28.28, "Molière": 36.79}, {"distance_Å": 1.5, "r²SCAN": 15.04, "LDA": 13.71, "PBE0": 15.74, "ωB97M-V": 16.3, "Hartree–Fock": 18.85, "MP2": 15.49, "CCSD(T)": 16.28, "ZBL": 23.19, "Kr–C": 19.5, "Molière": 24.86}, {"distance_Å": 1.6, "r²SCAN": 9.685, "LDA": 8.508, "PBE0": 10.39, "ωB97M-V": 10.89, "Hartree–Fock": 13.19, "MP2": 10.17, "CCSD(T)": 10.82, "ZBL": 16.84, "Kr–C": 13.52, "Molière": 16.87}, {"distance_Å": 1.8, "r²SCAN": 3.705, "LDA": 2.794, "PBE0": 4.379, "ωB97M-V": 4.796, "Hartree–Fock": 6.628, "MP2": 4.224, "CCSD(T)": 4.66, "ZBL": 9.189, "Kr–C": 6.586, "Molière": 7.861}, {"distance_Å": 2.0, "r²SCAN": 0.895, "LDA": 0.185, "PBE0": 1.507, "ωB97M-V": 1.857, "Hartree–Fock": 3.341, "MP2": 1.357, "CCSD(T)": 1.677, "ZBL": 5.215, "Kr–C": 3.253, "Molière": 3.708}, {"distance_Å": 2.2, "r²SCAN": -0.496, "LDA": -1.051, "PBE0": 0.046, "ωB97M-V": 0.337, "Hartree–Fock": 1.566, "MP2": -0.116, "CCSD(T)": 0.146, "ZBL": 3.055, "Kr–C": 1.625, "Molière": 1.767}, {"distance_Å": 2.4, "r²SCAN": -1.172, "LDA": -1.606, "PBE0": -0.699, "ωB97M-V": -0.459, "Hartree–Fock": 0.568, "MP2": -0.851, "CCSD(T)": -0.632, "ZBL": 1.834, "Kr–C": 0.818, "Molière": 0.849}], "closest_approach": {"about": "The turning point of a head-on collision with that energy in the centre-of-mass frame, by interpolating each method's energies.", "values": [{"energy_eV": 1, "distance_Å": {"r²SCAN": 1.989, "LDA": 1.92, "PBE0": 2.055, "ωB97M-V": 2.097, "Hartree–Fock": 2.295, "MP2": 2.038, "CCSD(T)": 2.073, "ZBL": 2.648, "Kr–C": 2.341, "Molière": 2.355}, "formulas'_errors_in_%_of_r²SCAN's_distance": {"ZBL": 33.1, "Kr–C": 17.7, "Molière": 18.4}, "of_the_methods_but_Hartree–Fock": {"spread_in_%_of_r²SCAN's_distance": 8.9, "against_ZBL": "all stop the atoms closer together"}}, {"energy_eV": 3, "distance_Å": {"r²SCAN": 1.838, "LDA": 1.789, "PBE0": 1.879, "ωB97M-V": 1.906, "Hartree–Fock": 2.03, "MP2": 1.869, "CCSD(T)": 1.894, "ZBL": 2.207, "Kr–C": 2.023, "Molière": 2.057}, "formulas'_errors_in_%_of_r²SCAN's_distance": {"ZBL": 20.1, "Kr–C": 10.1, "Molière": 11.9}, "of_the_methods_but_Hartree–Fock": {"spread_in_%_of_r²SCAN's_distance": 6.3, "against_ZBL": "all stop the atoms closer together"}}, {"energy_eV": 10, "distance_Å": {"r²SCAN": 1.593, "LDA": 1.567, "PBE0": 1.609, "ωB97M-V": 1.621, "Hartree–Fock": 1.68, "MP2": 1.604, "CCSD(T)": 1.619, "ZBL": 1.771, "Kr–C": 1.683, "Molière": 1.737}, "formulas'_errors_in_%_of_r²SCAN's_distance": {"ZBL": 11.2, "Kr–C": 5.7, "Molière": 9.0}, "of_the_methods_but_Hartree–Fock": {"spread_in_%_of_r²SCAN's_distance": 3.4, "against_ZBL": "all stop the atoms closer together"}}, {"energy_eV": 30, "distance_Å": {"r²SCAN": 1.337, "LDA": 1.324, "PBE0": 1.342, "ωB97M-V": 1.347, "Hartree–Fock": 1.374, "MP2": 1.342, "CCSD(T)": 1.349, "ZBL": 1.422, "Kr–C": 1.384, "Molière": 1.452}, "formulas'_errors_in_%_of_r²SCAN's_distance": {"ZBL": 6.4, "Kr–C": 3.6, "Molière": 8.6}, "of_the_methods_but_Hartree–Fock": {"spread_in_%_of_r²SCAN's_distance": 1.9, "against_ZBL": "all stop the atoms closer together"}}, {"energy_eV": 100, "distance_Å": {"r²SCAN": 1.052, "LDA": 1.047, "PBE0": 1.053, "ωB97M-V": 1.055, "Hartree–Fock": 1.063, "MP2": 1.054, "CCSD(T)": 1.056, "ZBL": 1.09, "Kr–C": 1.075, "Molière": 1.151}, "formulas'_errors_in_%_of_r²SCAN's_distance": {"ZBL": 3.6, "Kr–C": 2.2, "Molière": 9.4}, "of_the_methods_but_Hartree–Fock": {"spread_in_%_of_r²SCAN's_distance": 0.9, "against_ZBL": "all stop the atoms closer together"}}, {"energy_eV": 300, "distance_Å": {"r²SCAN": 0.815, "LDA": 0.812, "PBE0": 0.815, "ωB97M-V": 0.816, "Hartree–Fock": 0.818, "MP2": 0.815, "CCSD(T)": 0.816, "ZBL": 0.827, "Kr–C": 0.819, "Molière": 0.89}, "formulas'_errors_in_%_of_r²SCAN's_distance": {"ZBL": 1.5, "Kr–C": 0.6, "Molière": 9.3}, "of_the_methods_but_Hartree–Fock": {"spread_in_%_of_r²SCAN's_distance": 0.5, "against_ZBL": "all stop the atoms closer together"}}, {"energy_eV": 1000, "distance_Å": {"r²SCAN": 0.592, "LDA": 0.59, "PBE0": 0.592, "ωB97M-V": 0.592, "Hartree–Fock": 0.593, "MP2": 0.592, "CCSD(T)": 0.592, "ZBL": 0.582, "Kr–C": 0.579, "Molière": 0.627}, "formulas'_errors_in_%_of_r²SCAN's_distance": {"ZBL": -1.7, "Kr–C": -2.2, "Molière": 6.0}, "of_the_methods_but_Hartree–Fock": {"spread_in_%_of_r²SCAN's_distance": 0.4, "against_ZBL": "all stop the atoms farther apart"}}, {"energy_eV": 3000, "distance_Å": {"r²SCAN": 0.4031, "LDA": 0.4025, "PBE0": 0.4031, "ωB97M-V": 0.4032, "Hartree–Fock": 0.4036, "MP2": 0.4033, "CCSD(T)": 0.4034, "ZBL": 0.4008, "Kr–C": 0.3994, "Molière": 0.419}, "formulas'_errors_in_%_of_r²SCAN's_distance": {"ZBL": -0.6, "Kr–C": -0.9, "Molière": 4.0}, "of_the_methods_but_Hartree–Fock": {"spread_in_%_of_r²SCAN's_distance": 0.2, "against_ZBL": "all stop the atoms farther apart"}}]}, "momentum_transfer_cross_section": {"about": "The classical scattering integral of 1 − cos θ over the impact area, at that energy in the centre-of-mass frame, by our own quadrature. A calculated curve counts only where it's positive, so the pair's attraction is left out. The nuclear stopping is the energy that the moving atom loses to one at rest, integrated over the impact area, and so is that area times half its loss in a head-on collision. It's for the elements' mean masses, and leaves out electronic stopping.", "values": [{"energy_eV": 100, "area_Å²": {"r²SCAN": 4.06, "LDA": 4.02, "PBE0": 4.07, "ωB97M-V": 4.09, "MP2": 4.08, "CCSD(T)": 4.1, "ZBL": 4.39, "Kr–C": 4.25, "Molière": 4.8}, "formulas'_errors_in_%_of_r²SCAN's_area": {"ZBL": 8.0, "Kr–C": 4.6, "Molière": 18.2}, "nuclear_stopping": {"Ca on Ag": {"energy_in_the_laboratory_eV": 137, "eV_Å²": {"r²SCAN": 220.0, "ZBL": 238.0}}, "Ag on Ca": {"energy_in_the_laboratory_eV": 369, "eV_Å²": {"r²SCAN": 593.0, "ZBL": 640.0}}}}, {"energy_eV": 300, "area_Å²": {"r²SCAN": 2.49, "LDA": 2.47, "PBE0": 2.49, "ωB97M-V": 2.49, "MP2": 2.49, "CCSD(T)": 2.5, "ZBL": 2.6, "Kr–C": 2.55, "Molière": 2.98}, "formulas'_errors_in_%_of_r²SCAN's_area": {"ZBL": 4.4, "Kr–C": 2.6, "Molière": 20.0}, "nuclear_stopping": {"Ca on Ag": {"energy_in_the_laboratory_eV": 411, "eV_Å²": {"r²SCAN": 404.0, "ZBL": 422.0}}, "Ag on Ca": {"energy_in_the_laboratory_eV": 1107, "eV_Å²": {"r²SCAN": 1090.0, "ZBL": 1140.0}}}}, {"energy_eV": 1000, "area_Å²": {"r²SCAN": 1.36, "LDA": 1.36, "PBE0": 1.36, "ωB97M-V": 1.36, "MP2": 1.36, "CCSD(T)": 1.36, "ZBL": 1.34, "Kr–C": 1.33, "Molière": 1.57}, "formulas'_errors_in_%_of_r²SCAN's_area": {"ZBL": -1.4, "Kr–C": -2.6, "Molière": 15.5}, "nuclear_stopping": {"Ca on Ag": {"energy_in_the_laboratory_eV": 1372, "eV_Å²": {"r²SCAN": 738.0, "ZBL": 727.0}}, "Ag on Ca": {"energy_in_the_laboratory_eV": 3691, "eV_Å²": {"r²SCAN": 1990.0, "ZBL": 1960.0}}}}, {"energy_eV": 3000, "area_Å²": {"r²SCAN": 0.683, "LDA": 0.68, "PBE0": 0.682, "ωB97M-V": 0.683, "MP2": 0.684, "CCSD(T)": 0.684, "ZBL": 0.667, "Kr–C": 0.662, "Molière": 0.757}, "formulas'_errors_in_%_of_r²SCAN's_area": {"ZBL": -2.3, "Kr–C": -3.0, "Molière": 10.9}, "nuclear_stopping": {"Ca on Ag": {"energy_in_the_laboratory_eV": 4115, "eV_Å²": {"r²SCAN": 1110.0, "ZBL": 1080.0}}, "Ag on Ca": {"energy_in_the_laboratory_eV": 11074, "eV_Å²": {"r²SCAN": 2990.0, "ZBL": 2920.0}}}}]}, "electronic_states": {"about": "In r²SCAN. The screening is the energy as a share of the bare nuclei's repulsion. The spin is the excess of electrons with one spin over those with the other, or 2S. Where S² is well over S(S + 1), the determinant mixes several spin states, and its spin needn't be the true ground state's. Other methods' spins are given where their lowest configuration's differs. A dipole is positive if the second atom's end is. The next configuration's energy is over the lowest's, and is given only where one that was run lies within 1 eV. It has to differ in its numbers of σ, π, δ or φ electrons, or of doubly filled orbitals.", "values": [{"distance_Å": 0.25, "screening": 0.18, "electrons": "27 σ, 28 π, 12 δ", "spin": 1, "S²": 0.76, "highest_filled_level_eV": -3.76, "dipole_D": 1.1, "starts_tried": 5}, {"distance_Å": 0.3, "screening": 0.144, "electrons": "27 σ, 28 π, 12 δ", "spin": 1, "S²": 0.76, "highest_filled_level_eV": -5.2, "dipole_D": -0.95, "starts_tried": 6}, {"distance_Å": 0.35, "screening": 0.113, "electrons": "27 σ, 28 π, 12 δ", "spin": 1, "S²": 0.75, "highest_filled_level_eV": -5.93, "dipole_D": -2.03, "starts_tried": 13}, {"distance_Å": 0.4, "screening": 0.0905, "electrons": "28 σ, 28 π, 11 δ", "spin": 1, "S²": 0.75, "highest_filled_level_eV": -4.02, "dipole_D": -4.14, "starts_tried": 16}, {"distance_Å": 0.45, "screening": 0.0736, "electrons": "28 σ, 28 π, 11 δ", "spin": 1, "S²": 0.75, "highest_filled_level_eV": -1.32, "dipole_D": -4.58, "spin_in_other_methods": {"Hartree–Fock": 3}, "next_configuration_eV": 0.46, "starts_tried": 23}, {"distance_Å": 0.5, "screening": 0.0607, "electrons": "28 σ, 29 π, 10 δ", "spin": 3, "S²": 3.76, "highest_filled_level_eV": -2.41, "dipole_D": -3.35, "next_configuration_eV": 0.67, "starts_tried": 24}, {"distance_Å": 0.6, "screening": 0.0424, "electrons": "29 σ, 29 π, 9 δ", "spin": 3, "S²": 3.75, "highest_filled_level_eV": -2.33, "dipole_D": -3.69, "spin_in_other_methods": {"LDA": 1, "PBE0": 1, "ωB97M-V": 1, "MP2": 1, "CCSD(T)": 1}, "next_configuration_eV": 0.04, "starts_tried": 21}, {"distance_Å": 0.7, "screening": 0.0285, "electrons": "30 σ, 29 π, 8 δ", "spin": 1, "S²": 0.76, "highest_filled_level_eV": -2.7, "dipole_D": -2.17, "starts_tried": 13}, {"distance_Å": 0.8, "screening": 0.0191, "electrons": "30 σ, 29 π, 8 δ", "spin": 1, "S²": 0.76, "highest_filled_level_eV": -2.71, "dipole_D": -2.25, "starts_tried": 11}, {"distance_Å": 0.9, "screening": 0.0131, "electrons": "30 σ, 29 π, 8 δ", "spin": 1, "S²": 0.76, "highest_filled_level_eV": -2.81, "dipole_D": -3.0, "starts_tried": 11}, {"distance_Å": 1.0, "screening": 0.00927, "electrons": "30 σ, 29 π, 8 δ", "spin": 1, "S²": 0.76, "highest_filled_level_eV": -2.89, "dipole_D": -3.93, "starts_tried": 13}, {"distance_Å": 1.1, "screening": 0.00662, "electrons": "30 σ, 29 π, 8 δ", "spin": 1, "S²": 0.76, "highest_filled_level_eV": -2.91, "dipole_D": -4.75, "starts_tried": 14}, {"distance_Å": 1.2, "screening": 0.00473, "electrons": "30 σ, 29 π, 8 δ", "spin": 1, "S²": 0.76, "highest_filled_level_eV": -2.88, "dipole_D": -5.32, "next_configuration_eV": 0.75, "starts_tried": 14}, {"distance_Å": 1.3, "screening": 0.00336, "electrons": "30 σ, 29 π, 8 δ", "spin": 1, "S²": 0.76, "highest_filled_level_eV": -2.82, "dipole_D": -5.6, "next_configuration_eV": 0.48, "starts_tried": 14}, {"distance_Å": 1.4, "screening": 0.00237, "electrons": "30 σ, 29 π, 8 δ", "spin": 1, "S²": 0.76, "highest_filled_level_eV": -2.73, "dipole_D": -5.69, "next_configuration_eV": 0.23, "starts_tried": 14}, {"distance_Å": 1.5, "screening": 0.00167, "electrons": "30 σ, 29 π, 8 δ", "spin": 1, "S²": 0.76, "highest_filled_level_eV": -2.64, "dipole_D": -5.7, "next_configuration_eV": 0.01, "starts_tried": 14}, {"distance_Å": 1.6, "screening": 0.00114, "electrons": "31 σ, 28 π, 8 δ", "spin": 1, "S²": 0.75, "highest_filled_level_eV": -3.01, "dipole_D": -0.71, "next_configuration_eV": 0.18, "starts_tried": 14}, {"distance_Å": 1.8, "screening": 0.000493, "electrons": "31 σ, 28 π, 8 δ", "spin": 1, "S²": 0.76, "highest_filled_level_eV": -3.1, "dipole_D": -0.92, "next_configuration_eV": 0.5, "starts_tried": 10}, {"distance_Å": 2.0, "screening": 0.000132, "electrons": "31 σ, 28 π, 8 δ", "spin": 1, "S²": 0.76, "highest_filled_level_eV": -3.19, "dipole_D": -1.09, "next_configuration_eV": 0.76, "starts_tried": 10}, {"distance_Å": 2.2, "screening": -8.06e-05, "electrons": "31 σ, 28 π, 8 δ", "spin": 1, "S²": 0.76, "highest_filled_level_eV": -3.27, "dipole_D": -1.32, "starts_tried": 13}, {"distance_Å": 2.4, "screening": -0.000208, "electrons": "31 σ, 28 π, 8 δ", "spin": 1, "S²": 0.76, "highest_filled_level_eV": -3.36, "dipole_D": -1.62, "starts_tried": 13}]}, "convergence_with_the_basis": [{"distance_Å": 0.4, "r²SCAN_eV": {"double_zeta": 3094.8, "triple_zeta": 3063.9, "quadruple_zeta": 3059.8}, "triple_over_quadruple_in_%": 0.1}, {"distance_Å": 0.8, "r²SCAN_eV": {"double_zeta": 331.7, "triple_zeta": 323.2, "quadruple_zeta": 322.4}, "triple_over_quadruple_in_%": 0.3}, {"distance_Å": 1.3, "r²SCAN_eV": {"double_zeta": 36.44, "triple_zeta": 35.01, "quadruple_zeta": 34.81}, "triple_over_quadruple_in_%": 0.6}, {"distance_Å": 1.8, "r²SCAN_eV": {"double_zeta": 3.949, "triple_zeta": 3.705, "quadruple_zeta": 3.676}, "triple_over_quadruple_in_%": 0.8}], "against_VASP": {"about": "How close VASP's PAW files can come. These are other runs than those above: r²SCAN without spin and with Fermi smearing of 0.3 eV, for the pair and its atoms, so that both codes treat spin and occupations alike. The values are free energies. VASP had its PBE-made files, a cubic box of 11 Å and the stated cutoff. Its error is against PySCF with all electrons, and includes those of its frozen cores, its overlapping spheres, its cutoff and its box, and that of PySCF's basis. The box's reached 3.5% in tests with Cs, at 3 eV. VASP's error is given as a percentage only where the all-electron repulsion is over 3 eV. A null is a run that didn't converge or finish, as VASP's may not where its spheres overlap far.", "values": [{"distance_Å": 0.9, "all_electrons_eV": 197.5, "VASP_eV": {"Ca_pv and Ag at 400 eV": 92.1, "Ca_sv and Ag_pv at 400 eV": 248.0, "Ca_sv_GW and Ag_sv_GW at 900 eV": 258.1}, "error_in_%": {"Ca_pv and Ag at 400 eV": -53.4, "Ca_sv and Ag_pv at 400 eV": 25.5, "Ca_sv_GW and Ag_sv_GW at 900 eV": 30.7}}, {"distance_Å": 1.0, "all_electrons_eV": 125.3, "VASP_eV": {"Ca_pv and Ag at 400 eV": 53.1, "Ca_sv and Ag_pv at 400 eV": 167.6, "Ca_sv_GW and Ag_sv_GW at 900 eV": 159.8}, "error_in_%": {"Ca_pv and Ag at 400 eV": -57.6, "Ca_sv and Ag_pv at 400 eV": 33.8, "Ca_sv_GW and Ag_sv_GW at 900 eV": 27.6}}, {"distance_Å": 1.1, "all_electrons_eV": 81.28, "VASP_eV": {"Ca_pv and Ag at 400 eV": 32.45, "Ca_sv and Ag_pv at 400 eV": 111.0, "Ca_sv_GW and Ag_sv_GW at 900 eV": 97.74}, "error_in_%": {"Ca_pv and Ag at 400 eV": -60.1, "Ca_sv and Ag_pv at 400 eV": 36.6, "Ca_sv_GW and Ag_sv_GW at 900 eV": 20.3}}, {"distance_Å": 1.2, "all_electrons_eV": 53.17, "VASP_eV": {"Ca_pv and Ag at 400 eV": 21.71, "Ca_sv and Ag_pv at 400 eV": 71.47, "Ca_sv_GW and Ag_sv_GW at 900 eV": 59.9}, "error_in_%": {"Ca_pv and Ag at 400 eV": -59.2, "Ca_sv and Ag_pv at 400 eV": 34.4, "Ca_sv_GW and Ag_sv_GW at 900 eV": 12.6}}, {"distance_Å": 1.3, "all_electrons_eV": 34.78, "VASP_eV": {"Ca_pv and Ag at 400 eV": 15.8, "Ca_sv and Ag_pv at 400 eV": 45.04, "Ca_sv_GW and Ag_sv_GW at 900 eV": 37.32}, "error_in_%": {"Ca_pv and Ag at 400 eV": -54.6, "Ca_sv and Ag_pv at 400 eV": 29.5, "Ca_sv_GW and Ag_sv_GW at 900 eV": 7.3}}, {"distance_Å": 1.4, "all_electrons_eV": 22.66, "VASP_eV": {"Ca_pv and Ag at 400 eV": 12.13, "Ca_sv and Ag_pv at 400 eV": 28.03, "Ca_sv_GW and Ag_sv_GW at 900 eV": 23.56}, "error_in_%": {"Ca_pv and Ag at 400 eV": -46.5, "Ca_sv and Ag_pv at 400 eV": 23.7, "Ca_sv_GW and Ag_sv_GW at 900 eV": 4.0}}, {"distance_Å": 1.5, "all_electrons_eV": 14.68, "VASP_eV": {"Ca_pv and Ag at 400 eV": 9.383, "Ca_sv and Ag_pv at 400 eV": 17.4, "Ca_sv_GW and Ag_sv_GW at 900 eV": 14.95}, "error_in_%": {"Ca_pv and Ag at 400 eV": -36.1, "Ca_sv and Ag_pv at 400 eV": 18.5, "Ca_sv_GW and Ag_sv_GW at 900 eV": 1.8}}, {"distance_Å": 1.6, "all_electrons_eV": 9.418, "VASP_eV": {"Ca_pv and Ag at 400 eV": 7.009, "Ca_sv and Ag_pv at 400 eV": 10.83, "Ca_sv_GW and Ag_sv_GW at 900 eV": 9.466}, "error_in_%": {"Ca_pv and Ag at 400 eV": -25.6, "Ca_sv and Ag_pv at 400 eV": 15.0, "Ca_sv_GW and Ag_sv_GW at 900 eV": 0.5}}, {"distance_Å": 1.8, "all_electrons_eV": 3.57, "VASP_eV": {"Ca_pv and Ag at 400 eV": 3.327, "Ca_sv and Ag_pv at 400 eV": 4.042, "Ca_sv_GW and Ag_sv_GW at 900 eV": 3.556}, "error_in_%": {"Ca_pv and Ag at 400 eV": -6.8, "Ca_sv and Ag_pv at 400 eV": 13.2, "Ca_sv_GW and Ag_sv_GW at 900 eV": -0.4}}, {"distance_Å": 2.0, "all_electrons_eV": 0.833, "VASP_eV": {"Ca_pv and Ag at 400 eV": 0.984, "Ca_sv and Ag_pv at 400 eV": 1.009, "Ca_sv_GW and Ag_sv_GW at 900 eV": 0.824}}, {"distance_Å": 2.2, "all_electrons_eV": -0.519, "VASP_eV": {"Ca_pv and Ag at 400 eV": -0.379, "Ca_sv and Ag_pv at 400 eV": -0.45, "Ca_sv_GW and Ag_sv_GW at 900 eV": -0.523}}]}, "run_times": ["a free atom's levels in PySCF, in r²SCAN and then Hartree–Fock, to choose its frozen core, 2 runs (1 atoms): 3 to 4 s each on 16 vCPUs (AMD EPYC).", "all-electron runs of a free atom in PySCF: a search of its configurations in r²SCAN, and then LDA, PBE0, ωB97M-V, Hartree–Fock, MP2 and CCSD(T), 2 runs (1 atoms): 25 to 135 s each on 16 vCPUs (AMD EPYC).", "all-electron runs of the pair at each distance in PySCF: a search of its configurations in r²SCAN, and then LDA, PBE0, ωB97M-V, Hartree–Fock, MP2 and CCSD(T) (2 atoms): 2,268 s on 32 vCPUs (AMD EPYC).", "a search of the pair's configurations, in all-electron Hartree–Fock in PySCF (2 atoms): 592 s on 16 vCPUs (AMD EPYC).", "all-electron runs of a free atom in PySCF, from each high-spin filling of its s and d orbitals: r²SCAN, LDA, PBE0, ωB97M-V, Hartree–Fock, MP2 and CCSD(T) (1 atoms): 34 s on 16 vCPUs (AMD EPYC).", "all-electron r²SCAN single points without spin in PySCF, of the pair and its atoms (2 atoms): 95 s on 16 vCPUs (AMD EPYC)."]}